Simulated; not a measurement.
{"material": "amorphous Ta₀.₆Hf₀.₄O₂.₃ on monolayer MoS₂", "family": "amorphous insulators on monolayer channels", "design": {"channel": "MoS2", "host": "Ta", "guest": "Hf", "share": 0.4, "nitrogen": 0}, "what": "one periodic stack of amorphous Ta₀.₆Hf₀.₄O₂.₃ and monolayer MoS₂, with two interfaces", "formula": "Hf13Mo12Ta20H8O80S24", "method": "A stack is periodic, with one perfect trigonal prismatic sheet of 12 formula units between the two faces of a film of the insulator. The film was melted and quenched alone by the learned potential PET-MAD, with every mass set to 25 u, and four hydrogens on each face, which extra anions balance (two H₂O in an oxide). Restraints kept it within 21 Å, the anions apart, and each hydrogen on an anion near its face. That potential, with D3's dispersion, laid the sheet on the film and set the stack's height. Then r²SCAN+rVV10 relaxed its atoms for up to about eight steps at Γ, and r²SCAN at one other k-point lined up the sheet and the film's middle by the potentials at their atoms. The insulator's edges are medians over 6 cells of the glass alone, which PET-MAD quenched and r²SCAN relaxed. They are from PBE0 with 1/ε∞ of exact exchange, in one snapshot of PET-MAD's zero-point and 300 K vibrations. The sheet is cut from the 2H crystal, as r²SCAN+rVV10 relaxes that. Its edges are the free sheet's in HSE06, each moved as spin–orbit coupling moves r²SCAN's. The code is our DFT code, but for the crystal, the spin–orbit shifts and the glass's ε∞, which are VASP's.", "check_against_measurements": {"summary": "This method failed its check, against 20 barriers for holes by photoemission on MoS₂ and WS₂ of one or more layers. A change of insulator was 1.31 eV off (root mean square), where 0.5 was allowed and predicting no change gives 1.28. The values were 1.0 eV off, and the worst, one each of TiO₂ and ZnO, 2.5 eV. Three changes of channel on silica were 0.95 eV off, against 0.57. Six conduction edges by internal photoemission were from 0.4 eV too low to 1.4 eV too high. These figures are from before hydrogen was tethered to the anions in the melt. The channel's gap, which the barrier for electrons subtracts, is unchecked, as are the density, the permittivity and the bonds.", "properties": {}}, "caveats": ["The barriers rest on the dipoles of the film's faces, which the potential and the assumed amount of hydrogen set, and the standard errors leave that out. The potential feels no long-range field, and nothing keeps a film unpolarised. So a stack's barriers are for the film's middle, between faces whose own can differ by 2 eV. An insulator that is grown on a sheet may meet it quite differently, and its screening of the sheet's gap isn't included.", "A stack has a gap if r²SCAN gives it over 0.3 eV at its one k-point. The others are averaged in, and the mean is unsound if they are the majority.", "By our own rule, a cell is partly crystallised if its cations' strongest Bragg peak is over half a perfect crystal's. Glassy ones have 0.15 to 0.4 of it, and some lie between.", "The hybrid's gaps of these glasses can miss those of real films by about 2 eV either way. Silica's is 9.9 eV against a measured 8.9 (Afanas'ev and Stesmans, 2000).", "The quick quench leaves defects in some films, such as molecules of water, or silicon with under four anions."], "this_stack": {"electron_barrier_ev": 1.199, "hole_barrier_ev": 2.343, "r2scan_gap_at_one_k_point_ev": 2.135}, "mean_of_all_stacks": {"electron_barrier_ev": 1.571, "hole_barrier_ev": 1.972, "percent_with_a_gap": 100.0}, "partly_crystallised": false, "strongest_bragg_peak_of_the_cations": 0.241, "closest_pair_across_without_hydrogen": {"atoms": "S–O", "angstrom": 2.94}, "hydrogens_on_no_anion": 0, "oxygens_with_two_or_more_hydrogens": 1, "quench_ps": 14.1, "structure_from_learned_potential": {"lattice_angstrom": [[11.0, 0.0, 0.0], [-5.5, 9.526, 0.0], [0.0, 0.0, 25.399]], "sites_fractional": [["Mo", 0.164, 0.6702, 0.0501], ["S", 0.8311, 0.3375, 0.9888], ["S", 0.8323, 0.3382, 0.1114], ["Mo", 0.3299, 0.0036, 0.0504], ["S", 0.9979, 0.6697, 0.9886], ["S", 0.9976, 0.6707, 0.1112], ["Mo", 0.1645, 0.1703, 0.0496], ["S", 0.8313, 0.8368, 0.9883], ["S", 0.8315, 0.8365, 0.11], ["Mo", 0.3296, 0.5024, 0.0503], ["S", 0.998, 0.1709, 0.9883], ["S", 0.9983, 0.1712, 0.1104], ["Mo", 0.4967, 0.8377, 0.05], ["S", 0.1645, 0.5039, 0.9889], ["S", 0.1638, 0.5034, 0.1113], ["Mo", 0.497, 0.3371, 0.0503], ["S", 0.165, 0.0037, 0.9885], ["S", 0.1631, 0.0039, 0.1111], ["Mo", 0.6646, 0.6697, 0.0496], ["S", 0.3313, 0.3373, 0.9889], ["S", 0.3301, 0.3366, 0.1114], ["Mo", 0.8314, 0.0041, 0.0494], ["S", 0.4959, 0.669, 0.9896], ["S", 0.4979, 0.6708, 0.111], ["Mo", 0.6642, 0.1719, 0.0505], ["S", 0.3303, 0.8375, 0.989], ["S", 0.3306, 0.8374, 0.1115], ["Mo", 0.8315, 0.5038, 0.05], ["S", 0.497, 0.1707, 0.9893], ["S", 0.4968, 0.1709, 0.1117], ["Mo", 0.9984, 0.8367, 0.0495], ["S", 0.6643, 0.5028, 0.9888], ["S", 0.6645, 0.504, 0.1112], ["Mo", 0.9981, 0.3374, 0.0498], ["S", 0.664, 0.0063, 0.9892], ["S", 0.6639, 0.0045, 0.1107], ["Hf", 0.5059, 0.3703, 0.5927], ["Hf", 0.931, 0.527, 0.4441], ["O", 0.7448, 0.8316, 0.3879], ["Ta", 0.8705, 0.1487, 0.6707], ["O", 0.6773, 0.1117, 0.6774], ["O", 0.139, 0.8435, 0.2452], ["O", 0.0799, 0.2704, 0.5126], ["O", 0.9697, 0.3662, 0.6618], ["O", 0.7843, 0.9377, 0.6708], ["O", 0.3009, 0.9579, 0.453], ["O", 0.4589, 0.8253, 0.4399], ["Hf", 0.5986, 0.9043, 0.8224], ["O", 0.139, 0.649, 0.4603], ["O", 0.3793, 0.9874, 0.6349], ["Ta", 0.3399, 0.4898, 0.3811], ["O", 0.1604, 0.0636, 0.34], ["O", 0.3186, 0.4648, 0.4563], ["O", 0.3939, 0.8601, 0.8489], ["O", 0.4757, 0.8316, 0.667], ["Ta", 0.287, 0.0561, 0.3913], ["Hf", 0.2532, 0.7785, 0.7925], ["Ta", 0.237, 0.9921, 0.5727], ["O", 0.2781, 0.5766, 0.6502], ["O", 0.2798, 0.1889, 0.4373], ["O", 0.3454, 0.8974, 0.5478], ["O", 0.5171, 0.353, 0.796], ["Hf", 0.6368, 0.5481, 0.4457], ["O", 0.2237, 0.6098, 0.7468], ["O", 0.7659, 0.4174, 0.8457], ["O", 0.9658, 0.1833, 0.7327], ["O", 0.8236, 0.9922, 0.2018], ["O", 0.0905, 0.8295, 0.5349], ["Ta", 0.3974, 0.3115, 0.7379], ["O", 0.6584, 0.0604, 0.3821], ["Ta", 0.9339, 0.9341, 0.3669], ["Hf", 0.0614, 0.8203, 0.689], ["O", 0.0681, 0.1098, 0.8558], ["O", 0.0449, 0.9123, 0.4273], ["O", 0.1443, 0.7055, 0.6366], ["O", 0.2394, 0.8894, 0.7335], ["O", 0.0568, 0.6627, 0.8226], ["O", 0.4582, 0.3227, 0.667], ["O", 0.6012, 0.6729, 0.6848], ["O", 0.6684, 0.1134, 0.8162], ["Ta", 0.1053, 0.5469, 0.681], ["O", 0.8895, 0.426, 0.5166], ["O", 0.9925, 0.6128, 0.7199], ["O", 0.9854, 0.8969, 0.7451], ["O", 0.6476, 0.8565, 0.8892], ["O", 0.644, 0.3037, 0.5833], ["O", 0.7151, 0.4281, 0.4233], ["Ta", 0.3085, 0.8017, 0.4777], ["Ta", 0.0874, 0.7494, 0.3121], ["Ta", 0.7352, 0.2583, 0.5323], ["O", 0.7021, 0.1553, 0.2355], ["Hf", 0.7583, 0.7838, 0.7413], ["O", 0.7852, 0.6417, 0.7812], ["Ta", 0.9614, 0.8603, 0.4946], ["O", 0.3077, 0.3343, 0.3375], ["O", 0.8496, 0.6681, 0.4727], ["O", 0.3355, 0.6653, 0.5331], ["O", 0.4953, 0.1527, 0.7409], ["Ta", 0.4755, 0.6058, 0.5355], ["O", 0.7896, 0.1293, 0.5569], ["O", 0.9415, 0.2395, 0.2932], ["Hf", 0.354, 0.7667, 0.6051], ["O", 0.6049, 0.6963, 0.4831], ["Ta", 0.729, 0.77, 0.6211], ["O", 0.748, 0.3178, 0.3246], ["O", 0.8872, 0.3438, 0.4091], ["O", 0.5682, 0.7254, 0.7806], ["O", 0.996, 0.5998, 0.3711], ["Hf", 0.5773, 0.8511, 0.3734], ["O", 0.5312, 0.5329, 0.3833], ["O", 0.5093, 0.4259, 0.5026], ["O", 0.1373, 0.4066, 0.354], ["O", 0.552, 0.7619, 0.5865], ["O", 0.9194, 0.0053, 0.2991], ["O", 0.476, 0.1683, 0.3742], ["Ta", 0.9518, 0.1057, 0.5428], ["O", 0.9894, 0.1468, 0.6177], ["Ta", 0.6744, 0.236, 0.3906], ["O", 0.8508, 0.7354, 0.6661], ["O", 0.8639, 0.8717, 0.5691], ["O", 0.6291, 0.5862, 0.5847], ["O", 0.6344, 0.1881, 0.4723], ["O", 0.1345, 0.9672, 0.6331], ["O", 0.3638, 0.4585, 0.7365], ["Hf", 0.4323, 0.6645, 0.7196], ["Hf", 0.02, 0.0738, 0.782], ["Hf", 0.2726, 0.2833, 0.5013], ["O", 0.4619, 0.8753, 0.7551], ["O", 0.3499, 0.4217, 0.5695], ["Ta", 0.1095, 0.2204, 0.3225], ["O", 0.6333, 0.9088, 0.2973], ["O", 0.1477, 0.2176, 0.2481], ["O", 0.9414, 0.7839, 0.3286], ["Ta", 0.6339, 0.2596, 0.8012], ["O", 0.1167, 0.0633, 0.5321], ["O", 0.9989, 0.1254, 0.3859], ["O", 0.4609, 0.13, 0.8576], ["Ta", 0.787, 0.0572, 0.265], ["Ta", 0.4835, 0.0074, 0.6966], ["Hf", 0.9637, 0.4197, 0.3304], ["O", 0.7781, 0.3693, 0.7515], ["O", 0.2211, 0.1649, 0.7543], ["O", 0.0548, 0.5783, 0.2792], ["O", 0.88, 0.9796, 0.4839], ["O", 0.3623, 0.1847, 0.5564], ["O", 0.2426, 0.8741, 0.3527], ["Ta", 0.8778, 0.5453, 0.7916], ["O", 0.3984, 0.6682, 0.3544], ["O", 0.8018, 0.9502, 0.7888], ["H", 0.6931, 0.2265, 0.2548], ["H", 0.1306, 0.7982, 0.212], ["H", 0.2277, 0.2085, 0.239], ["H", 0.8935, 0.9642, 0.205], ["H", 0.4303, 0.0272, 0.8603], ["H", 0.5896, 0.7886, 0.9151], ["H", 0.0219, 0.0944, 0.8893], ["H", 0.3824, 0.1445, 0.863]]}, "structure_after_r2scan": {"lattice_angstrom": [[11.0, 0.0, 0.0], [-5.5, 9.526, 0.0], [0.0, 0.0, 25.399]], "sites_fractional": [["Mo", 0.1601, 0.671, 0.0446], ["S", 0.8258, 0.3374, 0.9833], ["S", 0.8274, 0.3386, 0.1065], ["Mo", 0.3266, 0.0045, 0.0451], ["S", 0.9933, 0.6704, 0.9828], ["S", 0.9934, 0.6714, 0.1059], ["Mo", 0.1598, 0.1709, 0.0444], ["S", 0.8267, 0.8377, 0.9827], ["S", 0.827, 0.8366, 0.1052], ["Mo", 0.3254, 0.5034, 0.0449], ["S", 0.9928, 0.1705, 0.9829], ["S", 0.9931, 0.1711, 0.1057], ["Mo", 0.4933, 0.8385, 0.0449], ["S", 0.1597, 0.5042, 0.9831], ["S", 0.1591, 0.504, 0.1062], ["Mo", 0.493, 0.338, 0.045], ["S", 0.1609, 0.0045, 0.9829], ["S", 0.159, 0.0041, 0.106], ["Mo", 0.66, 0.6705, 0.0444], ["S", 0.3266, 0.3377, 0.9831], ["S", 0.3255, 0.337, 0.1064], ["Mo", 0.826, 0.004, 0.0445], ["S", 0.4916, 0.6701, 0.9841], ["S", 0.4932, 0.6708, 0.1061], ["Mo", 0.66, 0.1717, 0.0454], ["S", 0.3271, 0.8386, 0.9833], ["S", 0.3262, 0.8375, 0.1064], ["Mo", 0.8265, 0.5043, 0.0446], ["S", 0.4934, 0.1715, 0.984], ["S", 0.4929, 0.1714, 0.1068], ["Mo", 0.9934, 0.8374, 0.0441], ["S", 0.6594, 0.5037, 0.983], ["S", 0.6602, 0.5047, 0.1062], ["Mo", 0.993, 0.3378, 0.0445], ["S", 0.6594, 0.0063, 0.9838], ["S", 0.66, 0.0045, 0.1063], ["Hf", 0.5066, 0.3722, 0.595], ["Hf", 0.9412, 0.5271, 0.4498], ["O", 0.7607, 0.8281, 0.3898], ["Ta", 0.8645, 0.1474, 0.664], ["O", 0.6671, 0.1061, 0.6756], ["O", 0.1812, 0.8472, 0.2561], ["O", 0.0833, 0.2748, 0.5152], ["O", 0.9511, 0.3616, 0.6565], ["O", 0.7729, 0.9366, 0.6655], ["O", 0.3132, 0.9788, 0.466], ["O", 0.4671, 0.8374, 0.4422], ["Hf", 0.5873, 0.9053, 0.8205], ["O", 0.1477, 0.6643, 0.4614], ["O", 0.3876, 0.0396, 0.6348], ["Ta", 0.3529, 0.4884, 0.3835], ["O", 0.1767, 0.0646, 0.3432], ["O", 0.3332, 0.4727, 0.4598], ["O", 0.3837, 0.8626, 0.8458], ["O", 0.4389, 0.8271, 0.6617], ["Ta", 0.2972, 0.0576, 0.3982], ["Hf", 0.2414, 0.7803, 0.7905], ["Ta", 0.2453, 0.9959, 0.5755], ["O", 0.2585, 0.5526, 0.653], ["O", 0.2865, 0.1993, 0.4375], ["O", 0.3362, 0.88, 0.5567], ["O", 0.5032, 0.3501, 0.7965], ["Hf", 0.6487, 0.5453, 0.4474], ["O", 0.2111, 0.6102, 0.7464], ["O", 0.7536, 0.4192, 0.8466], ["O", 0.952, 0.1852, 0.7281], ["O", 0.8182, 0.9879, 0.202], ["O", 0.0925, 0.8327, 0.5364], ["Ta", 0.3859, 0.3176, 0.7386], ["O", 0.6789, 0.0601, 0.3899], ["Ta", 0.949, 0.9335, 0.3673], ["Hf", 0.0462, 0.8138, 0.6882], ["O", 0.0611, 0.1061, 0.85], ["O", 0.0528, 0.9175, 0.4311], ["O", 0.1297, 0.6888, 0.6352], ["O", 0.2285, 0.8879, 0.7299], ["O", 0.0465, 0.6658, 0.8216], ["O", 0.46, 0.3392, 0.6696], ["O", 0.586, 0.677, 0.6834], ["O", 0.6604, 0.1158, 0.8183], ["Ta", 0.0865, 0.5373, 0.6818], ["O", 0.9055, 0.4328, 0.5233], ["O", 0.9785, 0.6092, 0.72], ["O", 0.9734, 0.8961, 0.7423], ["O", 0.6318, 0.8503, 0.8862], ["O", 0.6498, 0.3134, 0.5865], ["O", 0.7246, 0.4209, 0.4305], ["Ta", 0.3168, 0.8115, 0.4807], ["Ta", 0.1078, 0.7478, 0.3204], ["Ta", 0.7512, 0.267, 0.5413], ["O", 0.7129, 0.1568, 0.2436], ["Hf", 0.7445, 0.7803, 0.7405], ["O", 0.7722, 0.6428, 0.7825], ["Ta", 0.9622, 0.8601, 0.4976], ["O", 0.321, 0.3368, 0.337], ["O", 0.8592, 0.6678, 0.4742], ["O", 0.3348, 0.6585, 0.5264], ["O", 0.4898, 0.1495, 0.7422], ["Ta", 0.4762, 0.5983, 0.5298], ["O", 0.8053, 0.1412, 0.5723], ["O", 0.9531, 0.2385, 0.2972], ["Hf", 0.3284, 0.7194, 0.6021], ["O", 0.6178, 0.6985, 0.4819], ["Ta", 0.718, 0.7666, 0.6202], ["O", 0.7595, 0.3149, 0.332], ["O", 0.9032, 0.3444, 0.4155], ["O", 0.5569, 0.7234, 0.7804], ["O", 0.9966, 0.5952, 0.3758], ["Hf", 0.5946, 0.8529, 0.3784], ["O", 0.5419, 0.5238, 0.3852], ["O", 0.5147, 0.4275, 0.5033], ["O", 0.1496, 0.4032, 0.3597], ["O", 0.5368, 0.7463, 0.5857], ["O", 0.9338, 0.0049, 0.2992], ["O", 0.4882, 0.1631, 0.3833], ["Ta", 0.9605, 0.1085, 0.5461], ["O", 0.0036, 0.1412, 0.6213], ["Ta", 0.6894, 0.233, 0.398], ["O", 0.8335, 0.7279, 0.667], ["O", 0.8598, 0.865, 0.5693], ["O", 0.6287, 0.5839, 0.5832], ["O", 0.6582, 0.1876, 0.4807], ["O", 0.1247, 0.9559, 0.6314], ["O", 0.3532, 0.4642, 0.7413], ["Hf", 0.4199, 0.6679, 0.7203], ["Hf", 0.0071, 0.0745, 0.7768], ["Hf", 0.273, 0.2807, 0.5037], ["O", 0.4541, 0.8723, 0.752], ["O", 0.3516, 0.4235, 0.5691], ["Ta", 0.1235, 0.22, 0.3239], ["O", 0.6478, 0.9111, 0.3032], ["O", 0.1578, 0.2232, 0.2491], ["O", 0.9616, 0.7868, 0.3293], ["Ta", 0.6222, 0.2582, 0.8016], ["O", 0.1193, 0.0661, 0.5342], ["O", 0.0096, 0.1235, 0.3865], ["O", 0.4491, 0.1297, 0.8577], ["Ta", 0.7988, 0.0556, 0.2675], ["Ta", 0.4751, 0.0115, 0.693], ["Hf", 0.9754, 0.4157, 0.3365], ["O", 0.7682, 0.3713, 0.7525], ["O", 0.2085, 0.1657, 0.7487], ["O", 0.0796, 0.5784, 0.2878], ["O", 0.8839, 0.9861, 0.4872], ["O", 0.3645, 0.1907, 0.5562], ["O", 0.252, 0.8686, 0.3675], ["Ta", 0.8652, 0.5465, 0.7931], ["O", 0.4146, 0.6679, 0.3591], ["O", 0.7893, 0.9518, 0.7845], ["H", 0.7046, 0.2288, 0.2627], ["H", 0.193, 0.8107, 0.2233], ["H", 0.2421, 0.2273, 0.2362], ["H", 0.8777, 0.9467, 0.1999], ["H", 0.4178, 0.0272, 0.8606], ["H", 0.599, 0.7635, 0.9053], ["H", 0.0256, 0.0972, 0.8851], ["H", 0.3719, 0.1461, 0.864]]}, "definitions": "The barrier for holes is the channel's valence edge less the insulator's, and that for electrons is the insulator's conduction edge less the channel's. By our own rule, the glass's valence edge passes over one filled level for every 20 anions, which in oxides usually puts it 0.2 to 0.7 eV under the highest, and with nitrogen can put it further. Its conduction edge passes over up to as many empty levels that are spread over fewer than ten atoms.", "run_times": ["r²SCAN and HSE06 on the channel in our DFT code, 2 runs (3 to 12 atoms): 8 to 30 s each on 16 vCPUs (AMD EPYC, Intel Xeon).", "melt, quench and vibrations of the glass with PET-MAD, 6 runs (99 atoms): 2,014 to 2,420 s each on 4 vCPUs (AMD EPYC).", "r²SCAN relaxation of the glass in our DFT code, 6 runs (99 atoms): 110 to 450 s each on 16 vCPUs (AMD EPYC, Intel Xeon).", "levels of the glass in our DFT code, once with HSE06 and twice with dielectric-dependent PBE0, 6 runs (99 atoms): 310 to 580 s each on 16 vCPUs (AMD EPYC, Intel Xeon).", "melt and quench of the film with PET-MAD, 16 runs (121 atoms): 1,759 to 2,041 s each on 4 vCPUs (AMD EPYC).", "relaxation of the sheet on the film with PET-MAD and D3, 16 runs (157 atoms): 407 to 778 s each on 4 vCPUs (AMD EPYC, Intel Xeon).", "r²SCAN+rVV10 relaxation of the stack in our DFT code, 16 runs (157 atoms): 81 to 252 s each on 16 vCPUs (AMD EPYC, Intel Xeon)."]}